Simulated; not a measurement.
{"formula": "Mg2SeS", "space_group": "R-3m", "property": "orbital make-up of the electronic states", "method": {"name": "r²SCAN, with Löwdin's projections of the states", "program": "our DFT code", "known_error": "In our tests on 61 crystals, our DFT code and VASP agreed within 0.05 eV on a centre and 1 point on a share nine times in ten, but another choice of orbitals often changes a share by 10 to 60% of itself, and typically moves a centre by 0.1 eV, or by 0.3 for an early metal's d and 0.7 for a metal's p."}, "notes": ["Our DFT code projects the states on free atoms' orbitals, made orthogonal by Löwdin's method, and our own script averages over energy, so counts and shares are approximate.", "A shell's centre is the mean energy of the middle 80% of its filled states, over all its element's atoms, and its marks are the means around their 10% and 90% points. Its count includes its share of the bonds, so a formally empty shell has one too.", "Energies are from the valence-band top, and states are counted down to −17 eV. A shell may have gaps between its marks, so its centre is a mean and needn't be a level. Weight in a distant band can pull a mark far out, and the centre too.", "The shares of the highest filled and the lowest empty state are means over any states that are degenerate with them. Those within 0.3 eV can differ, since a flatter band nearby can outweigh that state.", "These states are calculated without spin–orbit coupling, which would split Se 4p.", "The remaining notes are on the crystal's structure and ground state.", "The gap in r²SCAN is typically 20 to 30% too narrow, by our tests."], "caution": "Some of these results are doubtful; see the notes after them.", "structure": {"cell": {"a": 3.775, "c": 18.5}, "sites": [["Mg", "6c", 0, 0, 0.2468], ["Se", "3a", 0, 0, 0], ["S", "3b", 0, 0, 0.5]], "relaxed_in": "r²SCAN", "starting_structure": "a calculated one from the Alexandria database"}, "values": {"filled_shells": {"Se 4p": {"electrons_per_atom": 5.4, "centre_eV": -2.11, "lower_mark_eV": -4.2, "upper_mark_eV": -0.6}, "S 3p": {"electrons_per_atom": 5.5, "centre_eV": -2.63, "lower_mark_eV": -4.4, "upper_mark_eV": -1.1}}, "shares_within_0.3_eV_of_the_valence_band_top_percent": {"Se 4p": 90, "S 3p": 8, "the rest": 2}, "shares_within_0.3_eV_of_the_conduction_band_bottom_percent": {"Se 4p": 1, "S 3p": 1, "the rest": 98}, "shares_of_the_highest_filled_state_percent": {"Se 4p": 91, "S 3p": 7, "the rest": 1}, "shares_of_the_lowest_empty_state_percent": {"the rest": 100}}, "ground_state": {"method": "r²SCAN", "program": "our DFT code", "energy_above_hull_meV_per_atom": 19, "magnetic_order": "none"}, "notes_on_the_results": {"notes": ["The rest of the states lies in shells that aren't named, such as most elements' outer s, or in no orbital, as between the atoms. At the conduction-band bottom it is so large that the named shells are a poor description. Most metals' empty p shells aren't projected on, so their neighbours' counts and shares take in part of that weight."]}, "run_times": {"this_property": ["Our DFT code, r²SCAN single point with density of states (4 atoms, 8×8×8 k-mesh, 17×17×17 k-mesh for the density of states): 13 s on 4 vCPUs (AMD EPYC)."]}}